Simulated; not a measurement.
{"formula": "SrAu2F8", "space_group": "I422", "property": "electronic permittivity and Born charges", "method": {"name": "HSE06 perturbation theory, with the ions held, on the structure from r²SCAN", "program": "dft", "known_error": "In our tests of HSE06 on 19 crystals without moments, the electronic permittivity was typically 2% from the measured one, and at worst 35% too low."}, "notes": ["The indices and the reflectance, at normal incidence, hold well below the gap and above the vibrations, and the polarisability is by Clausius and Mossotti's relation. A single permittivity is a mean over directions, and the single index and the reflectance follow from the mean electronic permittivity. The principal indices are listed lowest first, and the birefringence is their spread.", "Tensors have x along a and y in the plane of a and b, and a Born tensor is that of the atom at its site's listed position, with a row for each direction of the field.", "The structure's stability wasn't tested in HSE06.", "The values leave out spin–orbit coupling.", "The remaining notes are on the crystal's structure and ground state.", "In our tests on compounds of Rh, Ir, Pd, Pt or Au with oxygen or a halogen, the gap in r²SCAN was typically 30 to 50% narrower than HSE06's, which may itself be too wide."], "caution": "The crystal's structure or ground state is in some doubt; see the notes after the results.", "structure": {"cell": {"a": 5.729, "c": 11.086}, "sites": [["Sr", "2a", 0, 0, 0], ["Au", "4d", 0, 0.5, 0.25], ["F", "16k", 0.164, 0.3244, 0.8726]], "relaxed_in": "r²SCAN", "starting_structure": "a calculated one, made by putting other elements into a structure from the Materials Project or the Crystallography Open Database and relaxing it with the learned potential PET-OMat"}, "values": {"electronic_permittivity": 2.32, "refractive_index": 1.52, "principal_refractive_indices": [1.509, 1.509, 1.557], "birefringence": 0.048, "reflectance_below_the_gap": 0.043, "electronic_polarisability_Å3_per_formula_unit": 13.3, "electronic_permittivity_tensor": [[2.28, 0, 0], [0, 2.28, 0], [0, 0, 2.42]], "born_charges_e": [{"site": "Sr", "mean": 2.69, "tensor": [[2.48, 0, 0], [0, 2.48, 0], [0, 0, 3.11]]}, {"site": "Au", "mean": 2.3, "tensor": [[2.18, 0.78, 0], [0.78, 2.18, 0], [0, 0, 2.54]]}, {"site": "F", "mean": -0.91, "tensor": [[-0.7, 0.32, -0.27], [0.23, -1.01, 0.56], [-0.19, 0.57, -1.02]]}]}, "ground_state": {"method": "r²SCAN", "program": "dft", "energy_above_hull_meV_per_atom": 7, "magnetic_order": "none"}, "notes_on_the_results": {"notes": ["The remaining notes are on the crystal's structure and ground state.", "The crystal lies 7 meV per atom above another structure of this formula, one built by analogy with a form of BaAu₂F₈, in space group I-4."]}, "run_times": {"this_property": ["HSE06 single point (11 atoms, 3×3×3 k-mesh): 10 s on 16 vCPUs (AMD EPYC).", "HSE06 DFPT permittivity and Born charges with their ground state (11 atoms, 3×3×3 k-mesh, further k-points of its own for the field's response): 34 s on 16 vCPUs (AMD EPYC).", "Together these used 12 vCPU-minutes."]}}